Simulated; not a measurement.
{"property": "capture of carriers at a defect's level", "host": "orthorhombic Si₂N₂O", "formula": "Si2N2O", "space_group": "Cmc2_1", "defect": "C on a site of N", "symbol": "C_N", "level": "(+1/0)", "series": ["Capture at the levels of C_N in orthorhombic Si₂N₂O", "Capture at the (+1/0) level of C_N in orthorhombic Si₂N₂O, alone and with a neighbouring defect", "Capture at the (+1/0) level of defects on a site of N in orthorhombic Si₂N₂O", "Capture at the (+1/0) level of C on an anion's site, in several hosts"], "method": "Every value is calculated by DFT, and not measured, in our plane-wave PAW DFT code. Each is under its method's name: the screened hybrid HSE06; DD-r²SCAN, which is r²SCAN with a share of 1/ε∞ = 0.311 of unscreened exact exchange; the middle-range hybrid HISS; or plain r²SCAN, whose gap is too narrow. The cell has 160 sites, on r²SCAN's lattice, with one mean-value k-point and smooth cutoffs centred on 510 eV (HSE06 and HISS) and 540 eV (DD-r²SCAN and r²SCAN). Each charge's start came from a search of many sites, shapes and spins in r²SCAN and HSE06, on an earlier build. HSE06 relaxed those starts. To find two states that a downhill path joins, one charge's structure is then given the other charge and relaxed. Each method relaxed both states at those spins, and followed each along the line through the minima, with closed shells kept unpolarised. Lower electronic states were searched for at both minima's structures, and not at the other points. The points take a looser SCF tolerance than the default, which moved a test's energy by under 0.2 meV. Where the carrier leaves its orbital on the defect, the difference of the two curves is extended as a straight line. Levels have Kumagai and Oba's correction (Phys. Rev. B 89, 195205), and count from that method's own band edges. The ions beyond the cell are added, as a second vibration that a point charge displaces, to the relaxation energies, Huang–Rhys factors, light, barriers and cross-sections. Cross-sections follow Alkauskas, Yan and Van de Walle (Phys. Rev. B 90, 075202), on each method's anharmonic curves. All take HSE06's electron–phonon coupling with the bands within 26 meV of the edge, uncorrected for the cell's charge, and a point charge's Sommerfeld factor at HSE06's harmonic mean mass. That analysis is by our own code. There is no spin–orbit coupling, dispersion term, vibrational entropy or narrowing of the gap by vibrations.", "lab_check": {"result": "This kind missed most of the marks that were set before it was compared with measurements. Only its levels passed. The figures are HSE06's, mostly for Si, Ge and GaN, and no gate oxide or silicon nitride was checked.", "levels": "Passed in HSE06 and DD-r²SCAN, and missed in the other two. 55 of 57 were found, and missed by 0.13 eV on average (10% of the gap), and by up to 0.67. DD-r²SCAN's missed by 0.13, HISS's by 0.18 and r²SCAN's by 0.28. Differences within a host missed by 0.14 eV, which is 90% of their mean size, though those over 0.2 eV had the right sign in 93% of pairs. The only three in oxides (Ga₂O₃ and ZnO) were all about 0.4 eV too shallow (34 to 71% of their depth). HSE06's gaps of GaN and AlN are 8% too narrow, and the other hybrids' 5 to 16% too wide. Oxides' gaps may be further off.", "relaxation_energies": "Missed. 20 were too large by 0.17 eV on average (53% of the measured mean), as an offset and not a factor, and the other hybrids' were larger still. In GaN about 0.07 eV of that comes from how the measured ones are defined. Changes within a host were good to 28%, and those over 0.1 eV had the right sign in 96% of pairs. Ten phonon energies were 37% too low, largely as they leave out the ions beyond the cell.", "light": "Missed. All 16 energies were too low, by 0.45 eV on average (17%; DD-r²SCAN's missed by 12% and HISS's by 11%) and by up to 1.3 in ZnO, though changes over 0.2 eV within a host all had the right sign. Ten widths in GaN were within 11% on average, but their order was unreliable.", "cross_sections": "Missed badly. 30 of 44 got a value. The 16 that release under three times their relaxation energy were off by a median factor of 10, and by up to 10⁵. The other 14 were off by a median factor of about 6,000, and by up to 10¹⁰ or more, nearly all too low, as were all 7 at attractive centres.", "barriers": "Missed. The cross-sections' own had a value for only 11, which missed by 0.02 eV on average, or as much as their size. Of the 16 classical barriers on the curves, 8 were under 0.1 eV, and the rest were 0.12 to 2.3 eV. So a high barrier or a small cross-section here doesn't show that the real capture is slow."}, "known_error": "A random sample, of 69 levels of 25 defects, was repeated in HSE06 in a cell about twice as large, at one k-point. In gaps over 2 eV the levels moved by 0.3% of the gap on average, the relaxation energies by 1.5% of their mean and the barriers by 5% of theirs. In narrower gaps those were 1.3%, 7% and 27%, the last mostly in a few cases. Cross-sections typically moved under twofold, but at worst by over 10⁵ (in Ge). By the later, fuller set of those repeats, about one in nine distances between the minima, and one in seven Huang–Rhys factors, moved by 10% or more. Searching 26 crossings in all coordinates changed their barriers by about 20% of their mean, and lowered 5 by over 0.1 eV. In a small cell, VASP's HSE06 repeated 172 sums of the two relaxation energies to 0.3% of their mean in the wider gaps, and to 0.5% in the narrower. In one more it ended in another electronic state, and was 55% higher. A barrier that rests on an extended curve is rough. Searching 61 defects again, with three times the random moves, found a lower state at 7 of their 183 stable charges (4%).", "definitions": "Q is the mass-weighted distance along the straight line from the higher charge's minimum (x = 0) to the lower's (x = 1). A charge's relaxation energy is its energy at the other's structure above its own minimum. Its phonon energy is from the cell's curvature along Q about that minimum, and its Huang–Rhys factor counts the phonons in its relaxation. A barrier on the curves is the least classical energy at which the two states meet, with the carrier at its band's edge. Tunnelling or a crossing off the line can make a real activation energy far lower, and a repulsive centre's field adds to it. Marcus's is (released − λ)²/4λ, for the mean relaxation energy λ, where the two are within twofold. A capture is inverted if it releases more than the final charge's relaxation energy. Light's energies are vertical ones, between the level and that band's edge. They're given where they lie in the gap and both charges keep the carrier on the defect, and don't show that it glows. A width is at half height, for a Gaussian. It takes one vibration along the line for all those in the cell, and so is narrower than they would give wherever soft and stiff ones both take part. A cross-section is for direct capture by many phonons alone, into one final structure, and is the coefficient over √(3kT/m), with the density-of-states mass. It leaves out capture through excited or hydrogen-like states, other vibrations, Auger capture and light, so a real one can be far larger. The carrier is taken to be in its band, though many oxides trap holes by themselves. A host's atom between the sites, with an empty site beside it, has sometimes just swung aside by about 1 Å, with its bonds whole. A small v is a vacancy.", "notes_with_values_in_HSE06_unless_they_name_another_method": ["Some of these results are doubtful; see the notes after them."], "band_gap_eV": {"HSE06": 6.6, "DD-r²SCAN": 8.05, "HISS": 7.43, "r²SCAN": 5.63}, "level_above_valence_band_eV": {"HSE06": 0.11, "DD-r²SCAN": 0.7, "HISS": 0.41, "r²SCAN": -0.35}, "distance_between_the_minima_u½Å": {"HSE06": 1.24, "DD-r²SCAN": 1.21, "HISS": 1.22, "r²SCAN": 1.11}, "longest_move_of_an_atom_Å": {"HSE06": 0.16, "DD-r²SCAN": 0.15, "HISS": 0.15, "r²SCAN": 0.14}, "part_of_each_relaxation_energy_from_ions_beyond_the_cell_eV": 0.24, "states": [{"charge": 1, "net_spin_μB": 0, "structure_in_HSE06": "One C lies on a 3-fold site of N, with 3 Si at 1.86 to 1.87 Å.", "relaxation_energy_eV": {"HSE06": 0.67, "DD-r²SCAN": 0.81, "HISS": 0.85, "r²SCAN": 0.45}, "phonon_energy_meV": {"HSE06": 50, "DD-r²SCAN": 57, "HISS": 59, "r²SCAN": 40}, "Huang_Rhys_factor": {"HSE06": 11.0, "DD-r²SCAN": 12.0, "HISS": 12.0, "r²SCAN": 7.0}}, {"charge": 0, "net_spin_μB": 1, "structure_in_HSE06": "One C lies on a 3-fold site of N, with 3 Si at 1.80 to 1.81 Å.", "relaxation_energy_eV": {"HSE06": 0.79, "DD-r²SCAN": 0.9, "HISS": 0.94, "r²SCAN": 0.56}, "phonon_energy_meV": {"HSE06": 55, "DD-r²SCAN": 62, "HISS": 64, "r²SCAN": 47}, "Huang_Rhys_factor": {"HSE06": 12.0, "DD-r²SCAN": 12.0, "HISS": 13.0, "r²SCAN": 8.7}}], "electron_capture": {"reaction": "C_N(+1) + e⁻ → C_N(0)", "centre": "attractive", "energy_released_eV": {"HSE06": 6.48, "DD-r²SCAN": 7.34, "HISS": 7.02, "r²SCAN": 5.98}, "barrier_on_the_curves_eV": {"HSE06": "over 2.5", "DD-r²SCAN": "over 2.5", "HISS": "over 2.5", "r²SCAN": "over 2.5"}, "Marcus's_barrier_eV": {"HSE06": "over 2.5", "DD-r²SCAN": "over 2.5", "HISS": "over 2.5", "r²SCAN": "over 2.5"}, "emitted_light_eV": {"HSE06": 5.7, "DD-r²SCAN": 6.44, "HISS": 6.08, "r²SCAN": 5.42}, "its_width_at_0_K_eV": {"HSE06": 0.59, "DD-r²SCAN": 0.64, "HISS": 0.65, "r²SCAN": 0.52}, "doubts_on_the_cross_section": "In HSE06 the capture releases over three times its relaxation energy, where one vibration gives far too little, and other routes usually take over. An attractive centre often captures much faster through its hydrogen-like states.", "direct_multiphonon_cross_section_at_300_K_cm²": {"HSE06": "under 1e-24", "DD-r²SCAN": "under 1e-24", "HISS": "under 1e-24", "r²SCAN": "under 1e-24"}, "in_HSE06": {"coupling_eV_per_u½Å": 0.034, "coupling_taken_at": "C_N(0)", "Sommerfeld_factor_at_300_K": 18.0}}, "hole_capture": {"reaction": "C_N(0) + h⁺ → C_N(+1)", "centre": "neutral", "energy_released_eV": {"HSE06": 0.11, "DD-r²SCAN": 0.7, "HISS": 0.41, "r²SCAN": -0.35}, "barrier_on_the_curves_eV": {"DD-r²SCAN": 0.0, "HISS": 0.06}, "Marcus's_barrier_eV": {"HSE06": 0.13, "DD-r²SCAN": 0.01, "HISS": 0.07, "r²SCAN": 0.36}, "absorbed_light_that_frees_the_carrier_eV": {"HSE06": 0.9, "DD-r²SCAN": 1.6, "HISS": 1.35, "r²SCAN": 0.21}, "direct_multiphonon_cross_section_at_300_K_cm²": {"HSE06": 2.8e-16, "DD-r²SCAN": 1.8e-14, "HISS": 3.1e-15}, "its_range_among_the_hybrids_in_decades": 1.8, "in_HSE06": {"coupling_eV_per_u½Å": 0.06, "coupling_taken_at": "C_N(+1)", "Sommerfeld_factor_at_300_K": 1.0, "coefficient_at_300_K_cm³_per_s": 2.2e-09, "cross_section_cm²": {"150 K": 1.8e-16, "450 K": 4.5e-16}, "its_activation_energy_near_300_K_eV": 0.03}}, "agreement_between_methods": {"the_level_lies": {"in the gap's lower half": "HSE06, DD-r²SCAN and HISS", "outside the gap": "r²SCAN"}, "the_lower_barrier_on_the_curves_is": {"the hole's": "HSE06, DD-r²SCAN, HISS and r²SCAN"}, "the_electron's_capture_is": {"inverted": "HSE06, DD-r²SCAN, HISS and r²SCAN"}, "the_hole's_capture_is": {"not inverted": "HSE06, DD-r²SCAN, HISS and r²SCAN"}, "range_of_λ_among_the_hybrids_as_percent_of_its_mean": 20}, "atoms_in_HSE06": {"orbital_that_takes_the_carrier": "By Löwdin's projections at x = 0.5 and one k-point, which can make like atoms differ, it has 67% on C1 (mostly p) and 6% on N1 (mostly p), and 1% on the half of the atoms that is furthest from the defect.", "bonds_and_near_distances_that_change_most_Å_from_+1_to_0": ["Si3–C1 1.866 → 1.811", "Si1–C1 1.856 → 1.802", "Si2–C1 1.857 → 1.807", "Si5–N1 1.763 → 1.729", "Si1–N2 1.704 → 1.728", "O1–Si4 1.645 → 1.622"], "columns": "atom | place at x = 0, in Å from the defect's middle | move to x = 1, in Å | moments at x = 0 and 1, in μB | Bader charges likewise", "nearest_atoms": ["C1 | 0.00 0.00 0.00 | -0.09 -0.04 -0.02 | 0.00 0.62 | -1.77 -2.27", "Si1 | -0.44 -0.19 1.79 | -0.02 -0.01 -0.05 | 0.00 0.07 | 3.20 3.19", "Si2 | 0.94 -1.37 -0.83 | -0.05 0.03 0.03 | 0.00 0.07 | 3.19 3.19", "Si3 | -0.51 1.58 -0.85 | 0.02 -0.04 0.04 | 0.00 0.07 | 3.20 3.19", "O1 | 2.46 -0.96 -0.51 | -0.01 -0.02 -0.02 | 0.00 0.02 | -1.66 -1.69", "N1 | 0.47 2.70 0.00 | 0.01 0.02 -0.01 | 0.00 0.03 | -2.31 -2.38", "O2 | -2.01 -0.53 1.82 | -0.03 0.01 0.16 | 0.00 0.02 | -1.66 -1.69", "O3 | -2.06 1.80 -0.54 | 0.01 0.09 -0.03 | 0.00 0.01 | -1.68 -1.69", "N2 | -0.06 1.33 2.47 | 0.00 -0.01 -0.01 | 0.00 0.01 | -2.38 -2.39", "Si4 | 4.05 -1.29 -0.76 | -0.03 0.00 0.00 | 0.00 0.00 | 3.23 3.24", "Si5 | 0.89 4.23 -0.77 | -0.01 0.00 0.01 | 0.00 0.00 | 3.23 3.24"]}, "curves_in_HSE06": {"columns": "x | Q in u½Å | the cell's energy in eV above its own minimum, of C_N(+1) | of C_N(0). Brackets mark a point that the curve leaves out, as one charge's electrons are changing their state there or before it, and a dash one that wasn't obtained.", "points": ["-2.30 | -2.86 | 2.604 | 5.632", "-1.70 | -2.11 | 1.405 | 3.815", "-1.13 | -1.40 | 0.606 | 2.393", "-0.56 | -0.69 | 0.146 | 1.301", "0.00 | 0.00 | 0.000 | 0.545", "0.25 | 0.31 | 0.028 | 0.309", "0.50 | 0.62 | 0.112 | 0.138", "0.75 | 0.93 | 0.248 | 0.035", "1.00 | 1.24 | 0.432 | 0.000", "1.50 | 1.86 | 0.920 | 0.143", "2.02 | 2.51 | (1.560) | 0.604", "2.55 | 3.17 | (2.338) | 1.401", "3.11 | 3.86 | – | 2.593"]}, "host_crystal": {"primitive_cell_Å": ["0.0000 0.0000 4.8559", "4.4423 2.7505 0.0000", "-4.4423 2.7505 0.0000"], "supercell_matrix": [[-2, 2, 1], [-2, -2, -1], [0, -2, 1]], "nearest_image_Å": 13.5, "means_over_directions_in_r²SCAN": {"optical_permittivity": 3.21, "static_permittivity": 5.98, "mean_longitudinal_optical_phonon_meV": 130}, "masses_of_one_band_and_valley_in_HSE06": {"electron": {"density_of_states": 0.46, "harmonic_mean": 0.46}, "hole": {"density_of_states": 2.3, "harmonic_mean": 2.3}}}, "notes_on_the_results": {"notes_with_values_in_HSE06_unless_they_name_another_method": ["At its own structure C_N(+1) has a lower electronic state than the one whose values are given: by 0.03 eV in r²SCAN (net spin 0 μB).", "At the other charge's structure C_N(+1) has a lower electronic state than the one whose values are given: by 0.10 eV in HSE06 (net spin 0 μB) and 0.27 eV in r²SCAN (net spin 0 μB).", "In r²SCAN the level lies outside the gap, so one of the two charges would give up its carrier to a band."]}, "run_times": ["HSE06 relaxation and search for lower electronic states in our DFT code, 3 runs (160 atoms): 18 to 21 s each on one H100.", "HSE06 in our DFT code: both charges' relaxations, the points of both curves, and the searches for lower electronic states (160 atoms): 143 s on one H100.", "HSE06 relaxation of the perfect supercell, and band edges in the primitive cell, in our DFT code (160 atoms): 15 s on one H200.", "HSE06 electron–phonon couplings with the band edges in our DFT code (160 atoms): 115 s on one H100.", "DD-r²SCAN in our DFT code: both charges' relaxations, the points of both curves, and the searches for lower electronic states (160 atoms): 212 s on one H100.", "DD-r²SCAN relaxation of the perfect supercell, and band edges in the primitive cell, in our DFT code (160 atoms): 26 s on one H200.", "HISS in our DFT code: both charges' relaxations, the points of both curves, and the searches for lower electronic states (160 atoms): 202 s on one H100.", "HISS relaxation of the perfect supercell, and band edges in the primitive cell, in our DFT code (160 atoms): 36 s on one H200.", "r²SCAN in our DFT code: both charges' relaxations, the points of both curves, and the searches for lower electronic states (160 atoms): 934 s on 32 vCPUs (AMD EPYC 9755).", "r²SCAN relaxation of the perfect supercell, and band edges in the primitive cell, in our DFT code (160 atoms): 18 s on 32 vCPUs (AMD EPYC)."]}